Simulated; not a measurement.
{"formula": "InMo3Se3", "space_group": "P6_3/m", "property": "plasma frequency and Fermi velocity", "method": {"name": "r²SCAN+rVV10", "program": "The DFT code and BoltzTraP2 26.3.1", "known_error": "In our tests on 28 metals, its plasma frequencies missed the measured ones by 13% in the median and were mostly too high, most of all in the magnets Fe and FeSn, at 1.7 and 2.6 times the measured."}, "caution": "Some of these results are doubtful; see the notes after them.", "values": {"plasma_frequency_eV": null, "rms_fermi_velocity_1e5_m_per_s": null, "resistivity_times_mean_free_path_1e-16_ohm_m2": null}, "structure": {"cell": {"a": 8.889, "c": 4.487}, "sites": [["In", "2c", "1/3", "2/3", 0.25], ["Mo", "6h", 0.1516, -0.0339, 0.25], ["Se", "6h", -0.0701, 0.6292, 0.25]], "relaxed_in": "r²SCAN+rVV10", "starting_structure": "a calculated one from the Materials Project"}, "ground_state": {"method": "r²SCAN+rVV10", "program": "dft", "energy_above_hull_meV_per_atom": 6, "magnetic_order": "none"}, "notes_on_the_results": {"notes": ["The sums over the Fermi surface are at 300 K, without spin–orbit coupling. The plasma frequency is Drude's, unscreened. All electrons are taken to have one mean free path λ, which isn't calculated. Correlations that make electrons heavier are left out. The figures below failed a check, so they are only a guide, and aren't given as values.", "The plasma frequency is 0.14 eV in the ab plane and 2.08 along c, with a root mean square of 1.21. The root-mean-square velocity is 5.87 × 10⁵ m/s. On their own k-mesh, these sums have 0.035 states per eV and atom at the Fermi level.", "The resistivity times λ is 10000 × 10⁻¹⁶ Ω m² in the ab plane and 74.6 along c, with a harmonic mean of 221. A product of over 999 isn't given as a value, since it is only rough, and the k-mesh's noise can make it far too low.", "With under 0.02 states per eV and atom at the Fermi level the sums are unsure, since the k-meshes may miss or misjudge such small pockets of carriers.", "These figures aren't settled: between the two densest k-meshes that were used, the lowest, the middle and the highest plasma frequency differ by 0.01, 0.01 and 1.02 eV, and their root mean square by 49%.", "A plasma frequency under 0.2 eV may be mostly the k-mesh's noise.", "These figures fail our check of the slopes at some points, where the interpolated ones are about 31% too shallow.", "The remaining notes are on the crystal's structure and ground state.", "The crystal's relaxation moved far from the starting structure.", "The ground state's bands, in r²SCAN+rVV10, touch or overlap only slightly, and that functional can close a real gap."]}, "run_times": {"this_property": ["r²SCAN+rVV10 single point with band energies, 25 runs (14 atoms, 112 k-points): from 10 s (bands at 36 k-points) to 84 s (bands at 1,353 k-points) on 16 vCPUs (AMD EPYC), summing to 21 min.", "BoltzTraP2, band interpolation and Boltzmann transport, 5 runs (14 atoms, 3 bands): from 2 s (36 irreducible k-points) to 16 s (1,554 irreducible k-points) on 4 vCPUs (AMD EPYC), summing to 29 s.", "BoltzTraP2, band interpolation and Boltzmann transport, 2 runs (14 atoms, 3 bands): 89 s (4,380 irreducible k-points) and 12 min (12,180 irreducible k-points) on 32 vCPUs.", "Together these used 13 vCPU-hours."]}}